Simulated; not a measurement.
{"material": "amorphous Ta₄₄Si₂₄Al₁₉Sc₁₃ oxide", "family": "silicate, aluminate and oxynitride glasses", "design": {"Al": 19, "Mg": 0, "Sr": 0, "La": 0, "Y": 0, "Sc": 13, "Ta": 44, "Ti": 0, "nitrogen": 0}, "nominal_atomic_percent": {"Ta": 14.38, "Si": 7.84, "Al": 6.21, "Sc": 4.25, "O": 67.32}, "method": "A learned potential (a NEP fitted to r²SCAN) cooled 16 melts of about 400 atoms from 3422 K at 7 K/ps in LAMMPS. Anions were kept from pairing in the melts, and any percentage of N in the name is of the anions. The densities and neighbours are the potential's, at 300 K, over the 16 that stayed amorphous. The mean coordination counts the anions around a cation, which lie within 2.4 Å of Al, 2.75 Å of Sc, 2.1 Å of Si and 2.6 Å of Ta. The neighbours are counted in the same way. The rest are means over small cells, which the potential quenched faster. r²SCAN in the DFT code relaxed the atoms without spin, in a cell whose volume the potential had set, and HSE06 was run on the result. A gap lies between a cell's highest filled and lowest empty levels at Γ, so tail and defect states count. The formation energy is from the elements' crystals and O₂ and N₂ molecules, with no correction. The quench is many orders of magnitude faster than any real melt's, and the glass has no hydrogen or pores, so a deposited film may be denser or lighter. This composition may crystallise or unmix when it is really melted.", "check_against_measurements": {"summary": "This method's density was compared with 56 measurements on bulk silicate, aluminate and oxynitride glasses, of which 23 were new after the potential's last refit. It was 4% low on average and 11% low at worst, in the only glass with Ta, and a change between two glasses was off by 3.7% (root mean square). Only one glass had Ti, and every one with nitrogen also had Mg, Sr, Sc, Y or La. The number density is the same quantity over the known mean mass, so it has the same errors. No deposited film was compared, and nor was any gap, formation energy or coordination number.", "properties": {"density": {"bar": "met", "least_change_taken_as_resolved": "8%"}, "number density": {"bar": "met", "least_change_taken_as_resolved": "8%"}}}, "density_g_per_cm3": {"mean": 4.963, "standard_error": 0.026}, "atoms_per_nm3": {"mean": 70.186, "standard_error": 0.36}, "mean_coordination": {"mean": 4.948, "standard_error": 0.018}, "formation_energy_ev_per_atom": {"mean": -3.053, "standard_error": 0.007}, "r2scan_gap_ev": {"mean": 3.85, "standard_error": 0.067}, "hse06_gap_ev": {"mean": 4.968, "standard_error": 0.074}, "each_glass_density_g_per_cm3": [4.839, 4.949, 5.029, 4.93, 4.953, 5.022, 5.042, 4.736, 5.088, 4.883, 4.917, 5.015, 5.123, 5.017, 5.036, 4.834], "neighbours": {"Al": {"O": {"number": 4.322, "distance_angstrom": 1.805}}, "Sc": {"O": {"number": 5.875, "distance_angstrom": 2.169}}, "Si": {"O": {"number": 4.008, "distance_angstrom": 1.631}}, "Ta": {"O": {"number": 5.457, "distance_angstrom": 1.983}}}, "small_cells": {"asked": 6, "relaxed": 6, "with_hse06": 6, "whose_relaxation_ended_early": 0, "with_crystalline_order": 0}, "run_times": ["a learned potential's quench at 7 K/ps in LAMMPS, 4 melts to a run, 4 runs (398 to 401 atoms): 2,949 to 3,290 s each on 4 vCPUs (AMD EPYC, Intel Xeon).", "a learned potential's quench of 6 small cells in LAMMPS (80 atoms): 197 s on 4 vCPUs (AMD EPYC).", "r²SCAN relaxation, 6 runs (79 to 82 atoms): 25 to 195 s each on 16 vCPUs (AMD EPYC, Intel Xeon).", "r²SCAN single point, 6 runs (79 to 82 atoms): 9 to 17 s each on 16 vCPUs (AMD EPYC, Intel Xeon).", "HSE06 single point, 6 runs (79 to 82 atoms): 15 to 38 s each on 16 vCPUs (AMD EPYC, Intel Xeon)."]}